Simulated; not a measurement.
{"formula": "SrZnBi2", "space_group": "I4/mmm", "property": "relaxed structure and formation energy", "method": {"name": "r²SCAN+rVV10", "program": "our DFT code", "known_error": "On compounds with a large volume per atom in our tests, it missed measured formation enthalpies by 0.06 eV per atom and volumes by 1.7% on average. Its competing phases and elements may have used one too. Put on one zero, their energies agreed within 0.13 meV per atom in nine of ten, but about one magnetic run in fifty ended in another state."}, "notes": ["A learned potential took the relaxation's first steps, and DFT finished it. No distortion of lower symmetry was looked for, except any that an order of spins or orbitals brings, so the crystal may be unstable against one.", "The hull is built from a list of measured and predicted phases of these elements, in the same method. Most of those were relaxed by a learned potential and then loosely by DFT, which in a few left the potential's cell as it was.", "Without spin–orbit coupling, which lowers free atoms of Tl, Pb, Bi and Po, the cohesive energy is too high.", "A label such as Bi1 counts that element's sites, in the structure's order."], "values": {"formation_energy_eV_per_atom": -0.543, "energy_above_hull_meV_per_atom": 18, "cohesive_energy_eV_per_atom": 2.72, "band_gap_eV": 0.0, "states_at_fermi_level_per_eV_per_atom": null, "unenhanced_sommerfeld_coefficient_mJ_per_K2_per_mol_of_atoms": null, "density_g_per_cm3": 8.1, "volume_Å3_per_atom": 29.26, "magnetic_order": "none", "formation_energy_with_spin_orbit_eV_per_atom": -0.53, "band_gap_with_spin_orbit_eV": 0.0, "states_at_fermi_level_with_spin_orbit_per_eV_per_atom": null, "dimensions_of_bonding": 3, "is_polar": false, "nearest_neighbours_Å": {"Zn–Bi": 2.85, "Bi–Bi": 3.21, "Sr–Bi": 3.45}, "neighbours": {"Sr": "8 Bi (4 at 3.45 and 4 at 3.53 Å) and 4 Zn at 3.75 Å", "Zn": "4 Bi at 2.85 Å, 4 Zn at 3.21 Å and 4 Sr at 3.75 Å", "Bi1": "4 Bi at 3.21 Å and 4 Sr at 3.53 Å", "Bi2": "4 Zn at 2.85 Å and 4 Sr at 3.45 Å"}, "lowest_mixture_of_other_formulas": [{"formula": "SrBi2", "space_group": "P2_1/m", "share_of_atoms": 0.691, "formation_energy_eV_per_atom": -0.726, "structure_is_by_analogy": true}, {"formula": "Sr4Zn51", "space_group": "R-3", "share_of_atoms": 0.27, "formation_energy_eV_per_atom": -0.218, "structure_is_from": "the Materials Project"}, {"formula": "Bi", "share_of_atoms": 0.039}], "energy_above_that_mixture_meV_per_atom": 18}, "structure": {"cell": {"a": 4.539, "c": 22.73}, "sites": [["Sr", "4e", 0, 0, 0.1188], ["Zn", "4d", 0, 0.5, 0.25], ["Bi", "4c", 0, 0.5, 0], ["Bi", "4e", 0, 0, 0.3258]], "relaxed_in": "r²SCAN+rVV10", "before_relaxation": {"source": "a calculated one from the Materials Project", "space_group": "I4/mmm", "cell": {"a": 4.57, "c": 23.09}, "sites": [["Sr", "4e", 0, 0, 0.1183], ["Zn", "4d", 0, 0.5, 0.25], ["Bi", "4c", 0, 0.5, 0], ["Bi", "4e", 0, 0, 0.3248]]}}, "notes_on_the_results": {"notes": ["The values with spin–orbit coupling rest on a further run, with no atom moved. All the others leave it out. In our tests on six compounds, our DFT code and VASP differed by 0.01 eV per atom on average in the coupling's effect on the formation energy. Its states at the Fermi level have no value with spin–orbit coupling, since the further runs, on their own k-points, don't agree well enough with the ground state.", "The formation energy is relative to fcc Sr (ferromagnetic in r²SCAN+rVV10, unlike the real metal; the moments lower it by about 8 meV per atom), hcp Zn and rhombohedral Bi.", "Another structure of this formula, one built by analogy in space group P4/nmm, lies 6 meV per atom above the crystal.", "The relaxed crystal is itself among the listed phases, one from the Materials Project, and the Materials Project or the COD lists a sample in its space group.", "No moments survive from a start with parallel spins.", "It has no gap, as the valence and conduction bands overlap, by at least 0.30 eV.", "With spin–orbit coupling any gap is at most 0.01 eV.", "No value is given for the states at the Fermi level or the Sommerfeld coefficient, since the k-mesh may be too coarse for them."]}, "run_times": {"relaxation_and_ground_state": ["Our DFT code, r²SCAN+rVV10 single point, 4 runs (8 atoms): from 6 s (128 k-points, light settings) to 16 s (512 k-points) on 4 vCPUs, summing to 47 s.", "Our DFT code, r²SCAN+rVV10 relaxation (8 atoms, 243 k-points, 5 steps): 9 s on 16 vCPUs (AMD EPYC).", "Our DFT code, r²SCAN+rVV10 single point with band energies, 3 runs (8 atoms, 243 k-points): from 6 s (bands at 76 k-points) to 9 s (bands at 313 k-points) on 16 vCPUs (AMD EPYC), summing to 22 s.", "Our DFT code, r²SCAN+rVV10 single point with band energies (8 atoms, 243 k-points, bands at 40 k-points): 15 s on 4 vCPUs (Intel Xeon).", "Our DFT code, r²SCAN+rVV10 single point with density of states (8 atoms, 147 k-points, 1,176-point k-mesh for the density of states): 10 s on 16 vCPUs (AMD EPYC).", "Our DFT code, r²SCAN+rVV10+SOC single point with density of states (8 atoms, 147 k-points, 1,176-point k-mesh for the density of states): 63 s on 16 vCPUs (AMD EPYC).", "Our DFT code, r²SCAN+rVV10+SOC single point with band energies (8 atoms, 147 k-points, bands at 11 k-points): 11 s on 16 vCPUs (AMD EPYC).", "Together these used 35 vCPU-minutes."]}}